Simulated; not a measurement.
{"formula": "CsK2AlAs2", "space_group": "Ibam", "property": "effective masses", "method": {"name": "r²SCAN+rVV10 without spin–orbit coupling or phonons, as the bare bands' conductivity masses, averaged over each edge's carriers at 300 K", "program": "The DFT code and BoltzTraP2 26.3.1", "known_error": "In our tests against HSE06 with spin–orbit coupling, r²SCAN's mean masses were 8% off for the electrons of 12 semiconductors and 13% off for the holes of nine, which were mostly too light."}, "notes": ["A carrier's mass is the harmonic mean over directions.", "The distance to the next band is the least at one k-point, among the states within 0.1 eV of the edge."], "caution": "The crystal's structure or ground state is in some doubt; see the notes after the results.", "values": {"electron_mass_mₑ": 0.23, "electron_masses_by_direction_mₑ": {"along a": 0.22, "along c": 0.24, "along b": 0.24}, "electron_density_of_states_mass_mₑ": 0.22, "effective_density_of_conduction_states_at_300_K_per_cm3": 2.6e+18, "conduction_bottom_at": "Γ", "distance_to_the_next_conduction_band_eV": 1.11, "hole_mass_mₑ": 0.81, "hole_masses_by_direction_mₑ": {"along a": 0.49, "along c": 0.72, "along b": 4.0}, "hole_density_of_states_mass_mₑ": 1.0, "effective_density_of_valence_states_at_300_K_per_cm3": 2.5e+19, "valence_top_at": "Γ", "distance_to_the_next_valence_band_eV": 0.22}, "structure": {"cell": {"a": 8.656, "b": 13.596, "c": 6.793}, "sites": [["Cs", "4a", 0, 0, 0.25], ["K", "8j", 0.1846, 0.3179, 0], ["Al", "4b", 0.5, 0, 0.25], ["As", "8j", 0.1635, 0.5926, 0]], "relaxed_in": "r²SCAN+rVV10", "starting_structure": "a calculated one from the Alexandria database"}, "ground_state": {"method": "r²SCAN+rVV10", "program": "dft", "energy_above_hull_meV_per_atom": 52, "magnetic_order": "none"}, "notes_on_the_results": {"notes": ["The remaining notes are on the crystal's structure and ground state.", "At its size, the gap in r²SCAN+rVV10 is typically 20 to 40% too narrow, by our tests, and can be under half the real one."]}, "run_times": {"this_property": ["r²SCAN+rVV10 single point with band energies, 6 runs (12 atoms, 72 k-points): from 9 s (bands at 30 k-points) to 34 s (bands at 230 k-points) on 16 vCPUs (Intel Xeon), summing to 2.2 min.", "BoltzTraP2, band interpolation and Boltzmann transport (12 atoms, 4 bands, 449 irreducible k-points): 9 s on 4 vCPUs (AMD EPYC).", "Together these used 36 vCPU-minutes."]}}